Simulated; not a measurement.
{"formula": "CdBeTe2", "space_group": "I-42d", "property": "point defect", "of": {"defect": "Al on Be's site"}, "method": {"name": "r²SCAN+rVV10 supercell at one k-point, searched from several starting structures in PBEsol, corrected for its size, and set against HSE06's band edges", "program": "VASP 6.6.1, with our DFT code for the band edges and the permittivity, and pydefect 0.10.1 for the correction"}, "notes": ["Charges from +1 to −1 were calculated, in a supercell of 48 atoms whose images lie 11.4 Å apart. There, at one mean-value k-point, away from Γ, VASP relaxed twelve defect structures with PBEsol, and then, with r²SCAN+rVV10, the best at each charge that the defect held. A relaxation stops, often at its first step in the second functional, once it is predicted to gain under 4 meV more in the first or 8 meV in the second, and that gain is counted. One that runs out of steps may have up to 50 meV left. The size correction (after Kumagai and Oba) uses a static permittivity of 9.6 to 10.0 by axis.", "The remaining notes are on the crystal's structure and ground state.", "The gap in r²SCAN+rVV10 is typically 20 to 30% too narrow, by our tests.", "With spin–orbit coupling a gap in r²SCAN+rVV10 is usually too narrow, so it needn't be nearer the real one than the gap without."], "caution": "Some of these results are doubtful; see the notes after them.", "structure": {"cell": {"a": 6.141, "c": 11.774}, "sites": [["Cd", "4a", 0, 0, 0], ["Be", "4b", 0, 0, 0.5], ["Te", "8d", 0.3002, 0.25, 0.125]], "relaxed_in": "r²SCAN+rVV10", "starting_structure": "a calculated one from the Alexandria database"}, "values": {"host_band_gap_eV": 2.73, "stable_charges": [1, -1], "transition_levels": [{"charges": "+1/-1", "above_valence_band_eV": 2.25, "below_conduction_band_eV": 0.48}], "formation_energy_with_fermi_level_at_valence_band_top_eV": {"+1": -0.94, "-1": 3.56}, "formation_energy_with_fermi_level_in_mid_gap_eV": 0.43, "growth_for_these_energies": {"favours_the_defect": "most", "chemical_potentials_from_elements_at_0_K_eV": {"Al": -0.04, "Be": 0.0}, "in_equilibrium_with": ["the phases into which the crystal would decompose, in its place", "elemental Be", "solid BeTe from the Materials Project", "solid CdTe from the Materials Project", "solid CdAl₂Te₄ from the Materials Project"]}}, "ground_state": {"method": "r²SCAN+rVV10", "program": "our DFT code", "energy_above_hull_meV_per_atom": 18, "magnetic_order": "none"}, "notes_on_the_results": {"notes": ["Aligned by the mean electrostatic potential, HSE06's valence-band top lies 0.25 eV below r²SCAN+rVV10's, and its conduction-band bottom 0.19 eV above r²SCAN+rVV10's, whose gap is 2.29 eV with the supercell's settings. These values leave out spin–orbit coupling, which narrows the ground state's gap by 0.26 eV. Unless it is said below, a deep level stays put while those edges move, so its depth changes by that edge's shift.", "The level (+1/−1) takes more than one electron at once (negative U), and there the charge 0 lies 0.31 eV higher with its electron self-trapped (and its self-interaction taken out).", "At a charge of +1, it has 4 Te at 2.62 Å, where Be had 4 Te at 2.46 Å. At a charge of −1, it has 3 Te at 2.67 to 2.73 Å and 2 Cd at 2.85 Å, where Be had 4 Te at 2.46 Å (of which 1 Te is now 4.10 Å away), and lies 1.8 Å off the site.", "These energies put the crystal 18 meV per atom above its competing phases of other formulas, which is within the functional's error, so it is taken as level with them, which narrows the chemical potentials' range or fixes them.", "The following capture's numbers are only for information, and aren't settled, since one of its two states is never stable. At a charge of 0 the defect can capture a hole from the valence-band top, which frees 2.57 eV. The atoms then move, by 5.3 amu^½ Å in mass-weighted distance, and give 0.36 eV to phonons, so the emission peaks at 2.20 eV. Of that relaxation, 0.06 eV is the correction for the cell's size, mostly for the ions' polarisation beyond it. The motion and its forces are only those within the cell. By the forces that set off that motion, the phonons' mean energy is 27 meV, and so the Huang–Rhys factor is 13. That makes the band 0.23 eV wide at half its height in the cold, and 0.34 eV at 300 K. The two states' parabolas cross 3.4 eV up, which is the classical barrier to capture without light. Any error in HSE06's gap passes into these energies. This capture is at the level (+1/0), 2.57 eV above the valence-band top and 0.17 eV below the conduction-band bottom. That isn't among the levels above, since the state at a charge of 0 misses being stable by 0.31 eV where it comes nearest. In that state the electron traps itself. 26% of its orbital is on one Cd, with 12% on another Cd and 18% in all on two Te, up to 6.9 Å away. The first Cd's 4 bonds to Te, of 2.79 to 2.84 Å, lengthen by between 0.01 and 0.15 Å. The Cd moves 0.32 Å relative to those neighbours.", "With the Fermi level at the valence-band top, the formation energy is 1.63 eV at a charge of 0. By these runs that charge is never stable.", "With the Fermi level less than 0.94 eV above the valence-band top its energy is below zero, so it would form until it had pushed the Fermi level back.", "Only the nearest neighbours are listed, so longer bonds may be left out. HSE06 often makes so wide a gap too narrow, by a few tenths of an eV or, in the widest, by over 2 eV, so levels may lie further from one edge or both than is given, and one just inside the true gap may be missed. The edges' error also passes into the formation energies of charged states, and of those with a shallow or localised carrier."], "on_the_method": {"known_error": "Twenty donors' levels were 0.15 eV from measured ones on average, but the seven deeper than 0.1 eV were 0.4 off and the worst 1.4; formation energies were 0.5 eV off for Schottky and Frenkel pairs, nearly all in halides, and a like calculation of neutral oxygen vacancies was 0.8 eV off."}}, "run_times": {"this_property": ["Our DFT code, r²SCAN single point, 2 runs (8 atoms): 7 s (75 k-points) and 13 s (200 k-points) on 4 vCPUs (AMD EPYC).", "Our DFT code, r²SCAN single point with band energies, 3 runs (8 atoms, 75 k-points): from 10 s (bands at 9 k-points) to 19 s (bands at 49 k-points) on 4 vCPUs (AMD EPYC), summing to 39 s.", "Our DFT code, HSE06 single point with band energies (8 atoms, 75 k-points, bands at 3 k-points): 84 s on 16 vCPUs (AMD EPYC).", "Our DFT code, r²SCAN single point with band energies (8 atoms, 5×5×5 k-mesh, bands at 4 k-points): 8 s on 4 vCPUs (AMD EPYC).", "Our DFT code, r²SCAN DFPT Γ-point phonons, permittivity and Born charges with their ground state (8 atoms, 75 k-points, further k-points of its own for the field's response): 38 s on 16 vCPUs (AMD EPYC).", "pydefect, finite-size charge corrections, 17 runs: 2 to 3 s each on 4 vCPUs (Intel Xeon), summing to 36 s.", "Its runs, timed or not, include those on the perfect crystal, and any on an element, but not those behind its hull of competing phases."]}}